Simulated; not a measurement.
{"formula": "Ba2TmCu3O7", "space_group": "Pmmm", "property": "plasma frequency and Fermi velocity", "method": {"name": "r²SCAN", "program": "Our DFT code and BoltzTraP2 26.3.1", "known_error": "In our tests on 28 metals, its plasma frequencies missed the measured ones by 13% in the median and were mostly too high, most of all in the magnets Fe and FeSn, at 1.7 and 2.6 times the measured."}, "notes": ["BoltzTraP2 interpolated the bands from 296 irreducible k-points. The sums over the Fermi surface are at 300 K, without spin–orbit coupling. The plasma frequency is Drude's, unscreened. All electrons are taken to have one mean free path λ, which isn't calculated. Correlations that make electrons heavier are left out.", "These are the figures of the magnetic order that is given, and can change much with that order.", "The remaining notes are on the crystal's structure and ground state.", "Tm is calculated as trivalent, with its 4f electrons held in the core, so their moment and levels are left out. Its PAW file is pslibrary's, regenerated with an added f projector that was set by agreement with VASP.", "Without a U, r²SCAN can turn an insulating oxide or halide with moments into a metal.", "r²SCAN can give a metal moments that are too large, or that the real one lacks, and can choose the wrong order."], "structure": {"cell": {"a": 3.798, "b": 3.854, "c": 11.609}, "sites": [["Ba", "2q", 0, 0, 0.3169], ["Tm", "1a", 0, 0, 0], ["Cu", "1h", 0.5, 0.5, 0.5], ["Cu", "2t", 0.5, 0.5, 0.1425], ["O", "1d", 0.5, 0, 0.5], ["O", "2r", 0, 0.5, 0.1187], ["O", "2s", 0.5, 0, 0.1193], ["O", "2t", 0.5, 0.5, 0.3405]], "relaxed_in": "r²SCAN", "starting_structure": "a calculated one from the Materials Project"}, "values": {"plasma_frequency_eV": 2.21, "rms_fermi_velocity_1e5_m_per_s": 3.57, "resistivity_times_mean_free_path_1e-16_ohm_m2": 38.3, "lowest_plasma_frequency_eV": 0.65, "highest_plasma_frequency_eV": 3.29, "resistivity_times_mean_free_path_along_best_axis_1e-16_ohm_m2": 18.5, "resistivity_times_mean_free_path_along_worst_axis_1e-16_ohm_m2": 318}, "ground_state": {"method": "r²SCAN", "program": "our DFT code", "energy_above_hull_meV_per_atom": 14, "magnetic_order_without_4f_moments": "antiferromagnetic"}, "notes_on_the_results": {"notes": ["The plasma frequency is 3.29 eV along b, 1.85 along a and 0.65 along c, with a root mean square of 2.21. On their own k-mesh, these sums have 0.19 states per eV and atom at the Fermi level.", "The resistivity times λ is 18.5 × 10⁻¹⁶ Ω m² along b, 46.8 along a and 318 along c, with a harmonic mean of 38.3."]}, "run_times": {"this_property": ["Our DFT code, r²SCAN single point with band energies, 5 runs (26 atoms, 243 k-points, spin-polarised): from 36 s (bands at 50 k-points) to 2.6 min (bands at 320 k-points) on 16 vCPUs (AMD EPYC), summing to 8.3 min.", "BoltzTraP2, band interpolation and Boltzmann transport, 3 runs (26 atoms, 14 bands): from 3 s (50 irreducible k-points) to 4 s (296 irreducible k-points) on 4 vCPUs (AMD EPYC), summing to 10 s.", "Together these used 2.2 vCPU-hours."]}}